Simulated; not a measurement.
{"formula": "Yb2Ge2O7", "space_group": "Fd-3m", "property": "refractive index and optical absorption", "method": {"name": "r²SCAN by independent particles, moved to HSE06's gap, without excitons, local fields, phonons or spin–orbit coupling", "program": "dft", "known_error": "We have no test on compounds of ytterbium, and in our tests on 54 other crystals with direct gaps over 1.2 eV, it missed the refractive index measured below the gap by 3% on average."}, "notes": ["Spin–orbit coupling, which is left out, splits a partly filled f shell, and may change the gap and this spectrum markedly.", "The onsets share the error of HSE06's gap. We have no test on such magnets, and in our tests on 44 magnetic insulators of 3d metals HSE06 missed the measured gap by 0.7 eV on average.", "The remaining notes are on the crystal's structure and ground state.", "r²SCAN binds trivalent Yb too weakly, by about 0.6 eV for each Yb atom beyond its usual error, and divalent YbCl₂ by 0.4, in our tests against measurement. It also puts Yb's filled 4f levels too high, which narrows the gap of a compound of divalent Yb or closes it.", "Beside the open 4f shell of trivalent Ce, Eu or Yb, the gap in r²SCAN usually opens at the 4f levels, and was 4 to 8 times too narrow in our tests on five oxides.", "With spin–orbit coupling a gap in r²SCAN is usually too narrow, so it needn't be nearer the real one than the gap without.", "r²SCAN can choose the wrong magnetic order, or give one to a crystal that really has none."], "caution": "Some of these results are doubtful; see the notes after them.", "structure": {"origin_choice": 2, "cell": {"a": 9.83}, "sites": [["Yb", "16c", 0, 0, 0], ["Ge", "16d", 0.5, 0.5, 0.5], ["O", "8a", 0.125, 0.125, 0.125], ["O", "48f", 0.4222, 0.125, 0.125]], "relaxed_in": "r²SCAN", "starting_structure": "a measured one from the Crystallography Open Database"}, "values": {"refractive_index_at_long_wavelengths": 1.88, "electronic_permittivity": 3.52, "refractive_index_at_589_nm": 1.9, "abbe_number": 59, "onset_of_direct_absorption_at_1_per_μm_eV": 4.81, "onset_above_band_gap_eV": 0.23, "onset_of_direct_absorption_at_10_per_μm_eV": 4.89, "direct_absorption_at_589_nm_per_μm": 0, "efficiency_of_an_ideal_solar_cell_0.5_μm_thick_by_direct_absorption_percent": 0.0}, "ground_state": {"method": "r²SCAN", "program": "dft", "energy_above_hull_meV_per_atom": 0, "magnetic_order": "ferromagnetic", "kind_of_order_is_decided_in_this_method": false}, "notes_on_the_results": {"notes": ["The shift to HSE06's gap, of 3.91 eV, is probably set by d or f levels. It would then be false for the other transitions, and this spectrum far from the real one.", "Every transition is moved up by 3.91 eV, which makes the least direct gap 4.72 eV, as in HSE06. The band gap in HSE06 is 4.58 eV, and without a phonon or the flip of a spin nothing is absorbed between the two.", "The transition across r²SCAN's least direct gap, at Γ, is forbidden or nearly so: its Kane energy 2|p|²/m is under 0.01 eV. The first transition at that point whose mean Kane energy is 1 eV or more lies 2.47 eV higher.", "Up to 12 eV, the mean ε₂, smoothed, has peaks of 0.82 at 5.0 eV, 0.77 at 5.3 eV and 1.4 at 6.2 eV.", "The shift exceeds the gap that it corrects, so the strength of the absorption near the edge is uncertain. Where that absorption is strong, the index is uncertain too, even at long wavelengths. In a magnet one shift for all transitions is crude, and those within an ion's own shell, which colour many such crystals, are missing. r²SCAN misplaces the f levels of Yb, so the transitions from or to them are unreliable.", "The remaining notes are on the crystal's structure and ground state.", "The magnetic order is undecided, since the lowest states are too close to rank with confidence.", "The gap depends on the order: in r²SCAN and on the same k-points, another state, with opposed spins and no net moment, has a gap that is 0.08 eV wider."]}, "run_times": {"this_property": ["HSE06 single point with band energies, 2 runs (22 atoms, 3×3×3 k-mesh, spin-polarised): 1.9 min (bands at 1 k-point) and 2.2 min (bands at 3 k-points) on 16 vCPUs (AMD EPYC).", "r²SCAN single point with independent-particle optics, 2 runs (22 atoms, 6×6×6 k-mesh, spin-polarised): 64 s (1 k-point for the optics, 48 empty bands) and 12 min (77 empty bands) on 4 vCPUs (AMD EPYC).", "Together these used 2.0 vCPU-hours."]}}